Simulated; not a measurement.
{"formula": "Mn2PdAu5", "space_group": "Pbam", "property": "Bader charges", "method": {"name": "r²SCAN, with Bader's analysis of the density", "program": "our DFT code", "known_error": "In our tests on over 100 crystals, our DFT code's and VASP's mean charges of an element differed by 0.01 e in the median, and by about 0.3 e at most, in perchlorates, where our DFT code's match a calculation with all the electrons."}, "notes": ["A Bader charge is not an oxidation state: in a salt it's usually smaller, and in an alloy it also counts how the atoms share the space.", "Our own script averages the atoms' charges, and gives any maximum of the density on a bond between two like atoms of a non-metal or metalloid to those atoms.", "Electrons between the atoms, as in an electride, count as an atom's unless the density has a maximum there.", "The values leave out spin–orbit coupling.", "The remaining notes are on the crystal's structure and ground state.", "A non-collinear magnetic order, of which none was calculated, may be lower.", "r²SCAN can give a metal moments that are too large, or that the real one lacks, and can choose the wrong order."], "values": {"mean_charges_e": {"Mn": 1.07, "Pd": -0.19, "Au": -0.39}, "mean_basin_volumes_Å3": {"Mn": 11.1, "Pd": 16.4, "Au": 18.9}}, "structure": {"cell": {"a": 5.734, "b": 11.406, "c": 4.069}, "sites": [["Mn", "4g", 0.2447, 0.1217, 0], ["Pd", "2b", 0, 0, 0.5], ["Au", "2d", 0, 0.5, 0.5], ["Au", "4g", 0.245, 0.8765, 0], ["Au", "4h", 0.002, 0.2492, 0.5]], "relaxed_in": "r²SCAN", "starting_structure": "a calculated one from the Alexandria database"}, "ground_state": {"method": "r²SCAN", "program": "our DFT code", "energy_above_hull_meV_per_atom": 25, "magnetic_order": "antiferromagnetic"}, "run_times": {"this_property": ["Our DFT code, r²SCAN single point with Bader charges (32 atoms, 192 k-points, spin-polarised): 8.3 min on 16 vCPUs (Intel Xeon)."]}}